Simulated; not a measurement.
{"formula": "Na6AmO6", "space_group": "R-3", "property": "magnetic ordering temperature, exchange couplings and magnons", "method": {"name": "r²SCAN fit to collinear orders' energies, with a classical Monte Carlo", "program": "The DFT code and UppASD 6.0.2", "known_error": "Our tests had too few crystals with such spins to give its error."}, "notes": ["These values belong to the calculated collinear order, which may well not be the real one, and another order would have others.", "The couplings are from the energies of collinear orders, with the relaxed crystal held. 6 runs were made, in cells of up to 26 atoms. The k-meshes have 60 to 64 points. The order's distortion, which is averaged out of the structure, is left out of these runs too. It lowers the calculated order, so the model can understate that order's stability and its ordering temperature.", "The Curie–Weiss temperature is much rougher than an ordering temperature, and can have the wrong sign where couplings compete.", "With the same couplings, quantum spins S would have mean-field and Curie–Weiss temperatures (S + 1)/S times as large as these classical ones.", "The remaining notes are on the crystal's structure and ground state.", "Nearly all the compounds of Am from which the hull is built are copies of like elements' compounds, so a missing competing phase is likelier than usual.", "A partly filled 5f shell has several states in r²SCAN, and a calculation can end in one that is up to 0.1 eV per atom above the lowest, with another gap and another ranking of the magnetic orders. In our tests against measurement, r²SCAN bound trivalent americium too weakly, by about 0.8 eV for each Am atom, and tetravalent by 0.4. So it can make americium divalent where it really isn't.", "r²SCAN puts the filled 5f levels of americium too high and the empty ones too low, so the real gap may be much wider than r²SCAN's, as it was by 1.5 to 2 eV in our tests of three dioxides.", "r²SCAN can choose the wrong magnetic order, or give one to a crystal that really has none."], "caution": "Some of these results are doubtful; see the notes after them.", "values": {"neel_temperature_K": null}, "structure": {"cell": {"a": 9.038, "c": 7.587}, "sites": [["Na", "18f", 0.0447, 0.2609, 0.6696], ["Am", "3a", 0, 0, 0], ["O", "18f", 0.0477, 0.2077, 0.1609]], "relaxed_in": "r²SCAN", "starting_structure": "a guess, made by putting other elements into another crystal's structure, with its cell estimated from like compounds, by learned potentials and a fit to DFT's volumes"}, "ground_state": {"method": "r²SCAN", "program": "dft", "energy_above_hull_meV_per_atom": 0, "magnetic_order": "antiferromagnetic", "kind_of_order_is_decided_in_this_method": false}, "notes_on_the_results": {"notes": ["Because of the f moments of Am, none of the figures below is given as a value.", "They are fitted to E = −Σ J e·e over pairs of unit vectors, so a positive J favours parallel spins. There are 3 couplings, out to 7.6 Å, which take in those of longer bonds. They have as many terms as there are energies, so nothing tests the fit. The spins are Am 3.0 μB, by the orders' net moments. Spin–orbit coupling is left out, and the functional describes the f moments of Am badly, so what follows may be far from the truth.", "The chief couplings in meV, each with the first atom's number of such neighbours and how their spins lie: Am–Am +4.29 (6 at 5.80 Å, 33% opposed), −4.12 (6 at 7.27 Å, 67% opposed), +3.55 (2 at 7.59 Å, opposed).", "All of one atom's couplings add up to: Am +9.72 meV. In such a sum each counts as positive where it favours this order. In the model, parallel spins lie 0.80 meV per spin above this order, with the structure held.", "Cooled in UppASD, the model ends in a spiral or canted state, 7.5 meV per spin below this order. That gain is 60.6% of the cooled state's energy. In that state the Am–Am pairs at 5.80 Å that are parallel in this order have a mean cosine of 0.00, and the Am–Am pairs at 7.27 Å that are parallel in this order have a mean cosine of −1.00.", "In a classical Monte Carlo (UppASD) the cooled state orders at 63 K, against 96 K in mean field. That state isn't the collinear order that was calculated. The Curie–Weiss temperature is +31 K for these classical spins.", "The remaining notes are on the crystal's structure and ground state.", "The ground state's moments on americium are the spins alone, without the orbital moments that spin–orbit coupling brings. The real moments on americium, and their order, may be quite different, or they may vanish.", "The magnetic order is undecided, since the lowest states are too close to rank with confidence.", "In its magnetic order, a distortion strains the crystal by up to 0.2% and shifts atoms by up to 0.01 Å, which is averaged out in the structure that is given."]}, "run_times": {"this_property": ["r²SCAN single point, 6 runs (26 atoms, spin-polarised): from 20 s (4×4×4 k-mesh) to 4.7 min (64 k-points) on 16 vCPUs (Intel Xeon), summing to 9.5 min.", "UppASD, classical Heisenberg Monte Carlo temperature scan with the model's ground state (2 spins and 14 couplings per cell, supercells of some thousands of spins): 22 s on 16 vCPUs (Intel Xeon).", "Together these used 2.6 vCPU-hours."]}}